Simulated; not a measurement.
{"formula": "Mg14CoMnO16", "space_group": "Pmmm", "property": "magnetic ground state among collinear orders", "method": {"name": "r²SCAN+U (U = 2.3 eV on Co and 1.7 eV on Mn)", "program": "dft", "known_error": "On oxides and halides with a U in our tests, it told rightly whether a magnet has a net moment or is an antiferromagnet in 158 of 184, missed measured ordered moments by 0.3 μB on average, and gave an order to 10 of 11 that really have none. Its competing phases and elements may have used any of our builds. Put on one zero, their energies agreed within 0.13 meV per atom in nine of ten, but about one magnetic run in fifty ended in another state."}, "notes": ["The moments are spins alone, and a site's is that within a sphere whose radius is about 0.4 of its atom's shortest bond.", "A label such as O5 counts that element's sites, in the structure's order.", "In our tests on oxides, the gap in r²SCAN with a U missed measured ones by 0.5 eV on average, and was about as often too wide as too narrow."], "caution": "Some of these results are doubtful; see the notes after them.", "values": {"magnetic_order": "antiferromagnetic", "kind_of_order_is_decided_in_this_method": true, "net_moment_μB_per_formula_unit": 0.0, "site_moments_μB": {"Co": [2.56, -2.56], "Mn": [4.13, -4.13], "O5": [0.04, -0.04], "O6": [0.04, -0.04]}, "list_of_orders": [{"order": "the ground state's order (spins opposed in all of the Co–Mn pairs at 4.23 Å, all of the Co–Co pairs at 4.23 Å, all of the Mn–Mn pairs at 4.23 Å and none of the Co–Co pairs at 8.46 Å)", "energy_meV_per_magnetic_atom": -63}, {"order": "spins opposed in all of the Co–Mn pairs at 4.23 Å, all of the Co–Co pairs at 4.23 Å, all of the Mn–Mn pairs at 4.23 Å and all of the Co–Co pairs at 8.46 Å", "energy_meV_per_magnetic_atom": -63}, {"order": "spins opposed in half of the Co–Mn pairs at 4.23 Å, all of the Co–Co pairs at 4.23 Å, all of the Mn–Mn pairs at 4.23 Å and none of the Co–Co pairs at 8.46 Å", "energy_meV_per_magnetic_atom": -48}, {"order": "Co opposed to Mn (spins opposed in all of the Co–Mn pairs at 4.23 Å, none of the Co–Co pairs at 4.23 Å, none of the Mn–Mn pairs at 4.23 Å and none of the Co–Co pairs at 8.46 Å)", "energy_meV_per_magnetic_atom": -35}, {"order": "parallel spins", "energy_meV_per_magnetic_atom": 0}]}, "structure": {"cell": {"a": 4.226, "b": 8.458, "c": 8.45}, "sites": [["Mg", "1a", 0, 0, 0], ["Mg", "1c", 0, 0, 0.5], ["Mg", "2o", 0.5, 0.2501, 0], ["Mg", "2p", 0.5, 0.248, 0.5], ["Mg", "2s", 0.5, 0, 0.2496], ["Mg", "2t", 0.5, 0.5, 0.2477], ["Mg", "4u", 0, 0.2489, 0.2486], ["Co", "1e", 0, 0.5, 0], ["Mn", "1g", 0, 0.5, 0.5], ["O", "1b", 0.5, 0, 0], ["O", "1d", 0.5, 0, 0.5], ["O", "1f", 0.5, 0.5, 0], ["O", "1h", 0.5, 0.5, 0.5], ["O", "2m", 0, 0.2454, 0], ["O", "2n", 0, 0.2427, 0.5], ["O", "2q", 0, 0, 0.2493], ["O", "2r", 0, 0.5, 0.2456], ["O", "4v", 0.5, 0.2509, 0.25]], "relaxed_in": "r²SCAN+U (U = 2.3 eV on Co and 1.7 eV on Mn)", "starting_structure": "a calculated one from the Materials Project"}, "ground_state": {"method": "r²SCAN+U", "program": "dft", "energy_above_hull_meV_per_atom": 8}, "notes_on_the_results": {"notes": ["By their coarse meshes of k-points, the list's energies can be several meV off.", "The lowest calculated mixture of competing phases rests on the fitted energy of Co, with which that metal's compounds are usually off by 0.1 eV for each of its atoms, and seldom by over 0.3. Alloys and other metal-rich compounds of Co are left out in r²SCAN+U, and one of them might lower the mixture.", "Spins are opposed in all of the Co–Mn pairs at 4.22 Å and in all of the Co–Co pairs at 4.23 Å. The spins form alternating (102) layers, 3.0 Å apart. The pairs that O bridges at over 140° are Co–O–Mn at 4.22 Å (180°), all opposed; Co–O–Co at 4.23 Å (180°), all opposed; and Mn–O–Mn at 4.23 Å (180°), all opposed.", "This is the lowest state found from 14 collinear starts. The list's distances and energies, per Co or Mn atom, are from rougher runs with fewer k-points, on the structure relaxed from parallel spins. With the two compared states relaxed and with the full k-points, this state lies 63 meV per Co or Mn atom below parallel spins. The list leaves out further states, from −48 up.", "The electrons with a U may settle in several states, and this is the lowest that a search found in this cell. The orbitals with a U have less symmetry than the starting structure, and the atoms were free to follow. A run that starts from free atoms' orbitals, with high parallel spins, ends instead in another insulating state. That lies 5 meV per atom above the lowest state that a search of the orbitals finds, with both on a starting guess that a learned potential had relaxed and DFT hadn't."]}}